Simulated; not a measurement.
{"formula": "C4H6N2O6", "space_group": "P-1", "property": "electric field gradients and quadrupole couplings", "method": {"name": "r²SCAN+rVV10", "program": "dft", "known_error": "In our tests on 74 crystals, 83 quadrupole couplings of various elements lay typically 10% from the measured ones, and within 25% four times in five, though small ones can be far off."}, "notes": ["The gradients are for atoms at rest. Vzz is the tensor's principal value of largest size. A coupling is the size of eQVzz/h, for the isotope's tabulated quadrupole moment Q (Stone, IAEA, INDC(NDS)-0833, 2021). A site's number counts its element's sites in the structure's order.", "Our tests had no ²H, and no ¹⁴N in a molecule. Where water or a CH₃, NH₃ or NH₄ group turns, a measured coupling is an average, and can be far smaller.", "The remaining notes are on the crystal's structure and ground state.", "In a crystal of molecules, the gap in r²SCAN+rVV10 was typically 35 to 45% narrower than by G₀W₀ in our tests."], "caution": "Some of these results are doubtful; see the notes after them.", "structure": {"cell": {"a": 6.569, "b": 7.504, "c": 7.444, "alpha": 105.96, "beta": 93.54, "gamma": 115.82}, "sites": [["C", "2i", 0.1081, 0.3138, 0.0749], ["C", "2i", 0.1057, 0.7054, 0.6716], ["C", "2i", 0.1555, 0.1423, 0.3173], ["C", "2i", 0.2587, 0.2411, 0.1688], ["H", "2i", 0.0825, 0.8814, 0.5124], ["H", "2i", 0.1097, 0.5574, 0.8661], ["H", "2i", 0.392, 0.1583, 0.95], ["H", "2i", 0.3855, 0.8914, 0.2602], ["H", "2i", 0.4298, 0.6003, 0.6727], ["H", "2i", 0.4624, 0.7278, 0.2871], ["O", "2i", 0.1324, 0.3406, 0.9226], ["O", "2i", 0.2285, 0.0403, 0.3778], ["O", "2i", 0.2498, 0.6738, 0.5906], ["O", "2i", 0.2985, 0.0971, 0.0393], ["O", "2i", 0.4574, 0.433, 0.269], ["O", "2i", 0.4359, 0.7905, 0.1969], ["N", "2i", 0.009, 0.8145, 0.6115], ["N", "2i", 0.0363, 0.6378, 0.8204]], "relaxed_in": "r²SCAN+rVV10", "starting_structure": "a measured one from the Crystallography Open Database"}, "values": {"sites": {"C1": {"Vzz_1e21_V_per_m2": 3.87, "asymmetry": 0.65}, "C2": {"Vzz_1e21_V_per_m2": 2.62, "asymmetry": 0.53}, "C3": {"Vzz_1e21_V_per_m2": 4.04, "asymmetry": 0.6}, "C4": {"Vzz_1e21_V_per_m2": 2.22, "asymmetry": 0.91}, "H1": {"Vzz_1e21_V_per_m2": 2.66, "asymmetry": 0.22, "isotope": "2H", "quadrupole_coupling_size_MHz": 0.184, "highest_NQR_line_MHz": 0.148}, "H2": {"Vzz_1e21_V_per_m2": 2.86, "asymmetry": 0.22, "isotope": "2H", "quadrupole_coupling_size_MHz": 0.198, "highest_NQR_line_MHz": 0.159}, "H3": {"Vzz_1e21_V_per_m2": 2.65, "asymmetry": 0.17, "isotope": "2H", "quadrupole_coupling_size_MHz": 0.183, "highest_NQR_line_MHz": 0.145}, "H4": {"Vzz_1e21_V_per_m2": 3.81, "asymmetry": 0.12, "isotope": "2H", "quadrupole_coupling_size_MHz": 0.263, "highest_NQR_line_MHz": 0.205}, "H5": {"Vzz_1e21_V_per_m2": 2.98, "asymmetry": 0.17, "isotope": "2H", "quadrupole_coupling_size_MHz": 0.206, "highest_NQR_line_MHz": 0.163}, "H6": {"Vzz_1e21_V_per_m2": 4.17, "asymmetry": 0.09, "isotope": "2H", "quadrupole_coupling_size_MHz": 0.288, "highest_NQR_line_MHz": 0.223}, "O1": {"Vzz_1e21_V_per_m2": -15.2, "asymmetry": 0.02, "isotope": "17O", "quadrupole_coupling_size_MHz": 9.43, "highest_NQR_line_MHz": 2.83}, "O2": {"Vzz_1e21_V_per_m2": -14.2, "asymmetry": 0.26, "isotope": "17O", "quadrupole_coupling_size_MHz": 8.79, "highest_NQR_line_MHz": 2.6}, "O3": {"Vzz_1e21_V_per_m2": -13.6, "asymmetry": 0.48, "isotope": "17O", "quadrupole_coupling_size_MHz": 8.4, "highest_NQR_line_MHz": 2.42}, "O4": {"Vzz_1e21_V_per_m2": 16.0, "asymmetry": 0.78, "isotope": "17O", "quadrupole_coupling_size_MHz": 9.88, "highest_NQR_line_MHz": 2.71}, "O5": {"Vzz_1e21_V_per_m2": 16.1, "asymmetry": 0.91, "isotope": "17O", "quadrupole_coupling_size_MHz": 9.95, "highest_NQR_line_MHz": 2.67}, "O6": {"Vzz_1e21_V_per_m2": -14.8, "asymmetry": 0.78, "isotope": "17O", "quadrupole_coupling_size_MHz": 9.16, "highest_NQR_line_MHz": 2.51}, "N1": {"Vzz_1e21_V_per_m2": -6.06, "asymmetry": 0.52, "Vzz_axis": "at 88° to the line to its nearest atom, an H", "isotope": "14N", "quadrupole_coupling_size_MHz": 2.99, "highest_NQR_line_MHz": 2.63}, "N2": {"Vzz_1e21_V_per_m2": -6.6, "asymmetry": 0.43, "Vzz_axis": "at 87° to the line to its nearest atom, an H", "isotope": "14N", "quadrupole_coupling_size_MHz": 3.26, "highest_NQR_line_MHz": 2.8}}}, "ground_state": {"method": "r²SCAN+rVV10", "program": "dft", "energy_above_hull_meV_per_atom": 121, "magnetic_order": "none"}, "notes_on_the_results": {"notes": ["By Löwdin's projections, N1's p orbital along the axis of Vzz holds 1.55 electrons, and the two across it 1.25 each on average; N2's p orbital along the axis of Vzz holds 1.55 electrons, and the two across it 1.25 each on average. These counts move charge from anions to cations, so they compare only between sites with like neighbours, and to about 0.03 electron. In our tests such counts followed large changes of a gradient, but not always those of about 10%.", "Where the asymmetry is near 1, Vzz's sign and axis say little.", "The remaining notes are on the crystal's structure and ground state.", "Its volume ends 6% smaller than in the measured structure from which it began. The calculation leaves out thermal and zero-point expansion."]}, "run_times": {"this_property": ["r²SCAN+rVV10 single point with electric field gradients (36 atoms, 150 k-points): 13 s on 16 vCPUs (AMD EPYC).", "r²SCAN+rVV10 single point (36 atoms, 150 k-points): 25 s on 16 vCPUs (AMD EPYC).", "Together these used 10 vCPU-minutes."]}}